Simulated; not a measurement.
{"formula": "Rh5IrPt4", "space_group": "P4/mmm", "property": "orbital make-up of the electronic states", "method": {"name": "r²SCAN, with Löwdin's projections of the states", "program": "our DFT code", "known_error": "In our tests on 61 crystals, our DFT code and VASP agreed within 0.05 eV on a centre and 1 point on a share nine times in ten, but another choice of orbitals often changes a share by 10 to 60% of itself, and typically moves a centre by 0.1 eV, or by 0.3 for an early metal's d and 0.7 for a metal's p."}, "notes": ["Our DFT code projects the states on free atoms' orbitals, made orthogonal by Löwdin's method, and our own script averages over energy, so counts and shares are approximate.", "The values leave out spin–orbit coupling."], "caution": "The crystal's structure or ground state is in some doubt; see the notes after the results.", "values": {"filled_shells": null, "shares_at_the_fermi_level_percent": null}, "structure": {"cell": {"a": 2.725, "c": 19.418}, "sites": [["Rh", "1a", 0, 0, 0], ["Rh", "2g", 0, 0, 0.2006], ["Rh", "2g", 0, 0, 0.4045], ["Ir", "1d", 0.5, 0.5, 0.5], ["Pt", "2h", 0.5, 0.5, 0.1003], ["Pt", "2h", 0.5, 0.5, 0.3015]], "relaxed_in": "r²SCAN", "starting_structure": "a calculated one from the Alexandria database"}, "ground_state": {"method": "r²SCAN", "program": "our DFT code", "energy_above_hull_meV_per_atom": 8, "magnetic_order": "ferrimagnetic", "kind_of_order_is_decided_in_this_method": false}, "notes_on_the_results": {"notes": ["A run for this analysis departs from the ground state's: a moment differs by 0.16 μB. So one of the two isn't converged, or they are in different states. For that reason its figures, which follow, don't count as the crystal's values. Filled states per atom, of the shells that this analysis covers, with their centre, and in brackets their mean energies around the 10% and the 90% mark: Rh 4d, 8.2 electrons at −2.97 eV (−5.90 to −0.60); Ir 5d, 7.7 electrons at −3.93 eV (−6.39 to −0.96); Pt 5d, 8.9 electrons at −3.83 eV (−6.16 to −0.98). Energies are from the Fermi level, and states are counted down to −12 eV. A shell may have gaps between its marks, and a little weight in a distant band can pull either one far out.", "A run for this analysis departs from the ground state's: a moment differs by 0.16 μB. So one of the two isn't converged, or they are in different states. For that reason its figures, which follow, don't count as the crystal's values. States at the Fermi level, per eV and per atom of each element: Rh 4d 1.465, Ir 5d 1.032 and Pt 5d 1.096. So the states there are 55% Rh 4d, 8% Ir 5d, 33% Pt 5d and 4% in other orbitals. All the states, of both spins, per eV and atom: 1.328 at the Fermi level. Below it they average 1.221 over 0.3 eV and 1.209 over 1.5 eV, and above it 1.455 and 0.880. Within 1.5 eV of the Fermi level, and averaged over about 0.1 eV, that density is highest (1.67) at +0.35 eV. It is lowest (0.26) at the upper end of that range.", "The remaining notes are on the crystal's structure and ground state.", "The magnetic order is undecided, since the lowest states are too close to rank with confidence. DFT often gives a metal weak moments that the real one lacks, so this one's may not be real.", "The moments vanish in a run with spin–orbit coupling, so the magnetic order that is given may exist only without it."]}, "run_times": {"this_property": ["Our DFT code, r²SCAN single point with density of states, 2 runs (10 atoms, 2,304-point k-mesh for the density of states, spin-polarised): 55 s (507 k-points) and 94 s (1,200 k-points) on 16 vCPUs (AMD EPYC)."]}}